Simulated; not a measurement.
{"formula": "Ag3(SeO4)F", "space_group": "P-43m", "property": "phonon spectrum", "method": {"name": "harmonic phonons by finite displacements in r²SCAN", "program": "The DFT code for the forces and phonopy 4.13 for the interpolation, with our own scripts for the force constants and sums", "known_error": "In our tests of r²SCAN on insulators without moments, the highest optical frequency at Γ, without any longitudinal shift, was typically 1.3% from the measured one (91 crystals) and the entropy at 298 K 1.2% (62), with nine in ten within about 6 and 4%, but one soft polar mode was 30% too low."}, "notes": ["The force constants are from frozen waves at 4 distinct wavevectors, on a superlattice that is at least 10 Å across.", "The LO–TO splitting is from Born charges and ε∞ found by perturbation theory with r²SCAN.", "The optical frequencies at Γ are without the shift of the longitudinal modes.", "The sums over the modes are given whether or not the crystal survives to each temperature, and leave out anharmonicity and thermal expansion.", "An instability between the calculated wavevectors could be missed, as could a weak one to a uniform strain.", "The Debye temperature is that of a Debye spectrum with the same mean frequency, and can lie far from the usual one, which rests on the sound waves.", "The dispersion's lines are in the reciprocal axes of the conventional cell, and run from Γ up to the wave that doubles the primitive cell. A point with * is interpolated, which is least sure for the lowest branches, and can make a real mode imaginary. At ζ = 0 the longitudinal modes have their shift for that direction.", "The remaining notes are on the crystal's structure and ground state.", "r²SCAN puts Cu's and Ag's filled d levels too high, so such a compound's gap is typically 0.8 to 1.5 eV too narrow, and can close."], "structure": {"cell": {"a": 5.101}, "sites": [["Ag", "3c", 0, 0.5, 0.5], ["Se", "1a", 0, 0, 0], ["O", "4e", 0.1874, 0.1874, 0.1874], ["F", "1b", 0.5, 0.5, 0.5]], "relaxed_in": "r²SCAN", "starting_structure": "a calculated one, made by putting other elements into a structure from the Materials Project or the Crystallography Open Database and relaxing it with the learned potential PET-OMat"}, "values": {"has_imaginary_modes": false, "highest_frequency_cm-1": 853, "optical_frequencies_at_gamma_cm-1": [31, 31, 31, 63, 63, 63, 127, 127, 127, 188, 188, 188, 190, 190, 190, 354, 354, 378, 378, 378, 791, 813, 813, 813], "highest_longitudinal_frequency_at_gamma_cm-1": 849, "frequencies_at_zone_boundary_cm-1": {"X": [15, 15, 41, 41, 66, 78, 78, 79, 92, 92, 93, 136, 169, 169, 196, 196, 199, 199, 350, 352, 381, 381, 400, 791, 811, 811, 853], "M": [21, 21, 30, 50, 64, 72, 72, 82, 98, 98, 98, 125, 128, 167, 167, 186, 223, 223, 338, 340, 378, 397, 397, 790, 816, 830, 830], "R": [33, 33, 33, 41, 41, 41, 59, 59, 113, 154, 154, 154, 172, 172, 172, 185, 185, 185, 325, 325, 392, 392, 392, 789, 825, 825, 825]}, "dispersion_cm-1": {"(ζ, 0, 0)": {"ζ = 0": [0, 0, 0, 31, 31, 31, 63, 63, 63, 127, 127, 154, 188, 188, 190, 190, 190, 212, 354, 354, 378, 378, 399, 791, 813, 813, 849], "ζ = 1/4*": [15, 15, 32, 32, 52, 54, 66, 66, 76, 116, 116, 147, 174, 174, 194, 196, 196, 206, 352, 353, 379, 379, 400, 791, 812, 812, 851], "ζ = 1/2": [15, 15, 41, 41, 66, 78, 78, 79, 92, 92, 93, 136, 169, 169, 196, 196, 199, 199, 350, 352, 381, 381, 400, 791, 811, 811, 853]}, "(ζ, ζ, 0)": {"ζ = 0": [0, 0, 0, 31, 31, 31, 63, 63, 63, 127, 127, 154, 188, 188, 190, 190, 190, 212, 354, 354, 378, 378, 399, 791, 813, 813, 849], "ζ = 1/4*": [7, 31, 40, 43, 48, 69, 70, 74, 84, 110, 122, 126, 155, 168, 180, 195, 208, 214, 344, 349, 379, 389, 400, 790, 812, 821, 842], "ζ = 1/2": [21, 21, 30, 50, 64, 72, 72, 82, 98, 98, 98, 125, 128, 167, 167, 186, 223, 223, 338, 340, 378, 397, 397, 790, 816, 830, 830]}, "(ζ, ζ, ζ)": {"ζ = 0": [0, 0, 0, 31, 31, 31, 63, 63, 63, 127, 127, 154, 188, 188, 190, 190, 190, 212, 354, 354, 378, 378, 399, 791, 813, 813, 849], "ζ = 1/4*": [18, 18, 29, 53, 53, 72, 72, 77, 95, 107, 119, 119, 163, 163, 182, 201, 201, 206, 341, 341, 388, 388, 398, 790, 820, 820, 836], "ζ = 1/2": [33, 33, 33, 41, 41, 41, 59, 59, 113, 154, 154, 154, 172, 172, 172, 185, 185, 185, 325, 325, 392, 392, 392, 789, 825, 825, 825]}}, "density_of_states": {"bin_width_cm-1": 50, "percent_of_modes": [14, 19, 13, 14, 7, 0, 7, 12, 0, 0, 0, 0, 0, 0, 0, 4, 11, 0]}, "mean_frequency_cm-1": 262, "mean_frequency_by_element_cm-1": {"Ag": 69, "Se": 321, "O": 412, "F": 180}, "debye_temperature_of_the_mean_frequency_K": 502, "widest_gap_cm-1": 389, "branch_groups": [{"branches": 18, "range_cm-1": [0, 223], "kinetic_energy_percent": {"Ag": 50, "O": 24, "F": 17}}, {"branches": 2, "range_cm-1": [325, 354], "kinetic_energy_percent": {"O": 98}}, {"branches": 3, "range_cm-1": [378, 400], "kinetic_energy_percent": {"O": 80, "Se": 19}}, {"branches": 1, "range_cm-1": [789, 791], "kinetic_energy_percent": {"O": 100}}, {"branches": 3, "range_cm-1": [811, 853], "kinetic_energy_percent": {"O": 78, "Se": 21}}], "zero_point_energy_meV_per_atom": 48.7, "vibrational_free_energy_meV_per_atom": {"50 K": 47, "100 K": 41, "200 K": 19, "298 K": -12, "600 K": -145, "1000 K": -380}, "vibrational_entropy_J_per_K_mol_atoms": {"50 K": 7.2, "100 K": 15.1, "200 K": 26.3, "298 K": 34.2, "600 K": 49.9, "1000 K": 62.1}, "isochoric_heat_capacity_J_per_K_mol_atoms": {"50 K": 8.7, "100 K": 13.9, "200 K": 18.6, "298 K": 20.9, "600 K": 23.5, "1000 K": 24.4}, "isochoric_specific_heat_at_298_K_J_per_g_K": 0.387, "mean_on_site_force_constant_N_per_m": {"Ag": 42, "Se": 860, "O": 229, "F": 39}, "rms_displacement_along_one_axis_at_298_K_Å": {"Ag": 0.224, "Se": 0.173, "O": 0.219, "F": 0.21}, "rms_displacement_along_one_axis_at_0_K_Å": {"Ag": 0.058, "Se": 0.044, "O": 0.074, "F": 0.078}}, "ground_state": {"method": "r²SCAN", "program": "dft", "energy_above_hull_meV_per_atom": 18, "magnetic_order": "none"}, "notes_on_the_results": {"notes": ["The zone's boundary is listed only where a wave doubles the cell. The softest mode there has 78% of its kinetic energy on Ag and 13% on O, and moves the atoms mostly across the wavevector. Ag moves furthest."]}, "run_times": {"this_property": ["r²SCAN single point (9 atoms, 432 k-points): 13 s on 4 vCPUs (AMD EPYC).", "r²SCAN single point, 17 runs: from 15 s (9 atoms, 432 k-points) to 32 s (18 atoms, 216 k-points) on 16 vCPUs (AMD EPYC), summing to 6.7 min.", "r²SCAN DFPT permittivity and Born charges with their ground state (9 atoms, 108 k-points, further k-points of its own for the field's response): 29 s on 4 vCPUs (AMD EPYC).", "phonopy, phonon spectrum and thermal properties from given force constants (9 atoms): 2 s on 4 vCPUs (AMD EPYC).", "phonopy, phonon density of states from given force constants (9 atoms): 2 s on 4 vCPUs (AMD EPYC).", "phonopy, phonon dispersion from given force constants (9 atoms): 1 s on 4 vCPUs (AMD EPYC).", "Together these used 1.8 vCPU-hours."]}}